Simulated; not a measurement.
{"formula": "Tb2O(SeO3)2", "space_group": "P4_2/ncm", "property": "band gap under pressure", "method": {"name": "r²SCAN, from cells of slightly less and more volume with the shape and atoms relaxed, at 0 K", "program": "our DFT code", "known_error": "In our tests of r²SCAN on nine mostly stiff crystals without moments, the gap's dE/d ln V was on average 1.0 eV from the measured one and its dE/dP 7 meV per GPa, though a soft crystal's error per GPa can be many times that; none of those tests used our PAW files with 4f in the core."}, "notes": ["With 4f held in the core, the band edges are those of the other electrons, and the real crystal may have a 4f level between them.", "The remaining notes are on the crystal's structure and ground state.", "Tb is calculated as trivalent, with its 4f electrons held in the core, so their moment and levels are left out. Its PAW file is pslibrary's, regenerated with an added f projector that was set by agreement with VASP.", "Tb's filled 4f level can really lie above the anions' bands, and narrow the gap greatly.", "The gap in r²SCAN is usually too narrow, unless a real 4f level lies inside it."], "structure": {"origin_choice": 2, "cell": {"a": 10.602, "c": 5.218}, "sites": [["Tb", "8g", 0.1279, 0.8721, 0.5], ["Se", "8i", 0.128, 0.128, 0.0353], ["O", "4b", 0.75, 0.25, 0.75], ["O", "8i", 0.0648, 0.0648, 0.3079], ["O", "16j", 0.0024, 0.6794, 0.6269]], "relaxed_in": "r²SCAN", "starting_structure": "a measured one from the Crystallography Open Database"}, "values": {"gap_slope_with_pressure_meV_per_GPa": -52.9, "gap_slope_with_log_volume_eV": 6.1, "least_direct_gap_slope_with_log_volume_eV": 6.1, "hydrostatic_bulk_modulus_GPa": 115}, "ground_state": {"method": "r²SCAN", "program": "our DFT code", "energy_above_hull_meV_per_atom": 0, "band_gap_eV": 3.66, "magnetic_order_without_4f_moments": "none"}, "notes_on_the_results": {"notes": ["With 2% less and more volume (steps of 0.02 in ln V), and the shape and atoms relaxed, the pressure changes by +2.41 and −2.20 GPa, which is a bulk modulus of 115 GPa. Each 1% of volume changes a by 0.33% and c by 0.34%.", "The r²SCAN gap changes by −126 meV when squeezed and by +118 meV when stretched, so dE/d ln V is 6.10 eV and dE/dP is −52.9 meV per GPa.", "The gap stays direct, so the least direct gap has nearly the same slope."]}, "run_times": {"this_property": ["Our DFT code, r²SCAN relaxation in a fixed cell, 5 runs (44 atoms, 72 k-points): from 19 s (1 step) to 51 s (6 steps) on 16 vCPUs (AMD EPYC), summing to 2.8 min.", "Our DFT code, r²SCAN single point with band energies, 3 runs (44 atoms, 24 k-points, bands at 11 k-points): 12 to 13 s each on 16 vCPUs (AMD EPYC), summing to 38 s.", "Together these used 55 vCPU-minutes."]}}